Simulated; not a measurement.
{"formula": "C14H10CuN2O11Sr", "space_group": "P-1", "property": "electric field gradients and quadrupole couplings", "method": {"name": "r²SCAN+rVV10", "program": "dft", "known_error": "In our tests on 74 crystals, none a known magnet or with a U, 83 quadrupole couplings lay typically 10% from the measured ones, but small ones can be far off, and in four salts with nearly degenerate d orbitals Fe's Mössbauer splittings were mostly 1.6 to 3 times too large."}, "notes": ["The gradients are for atoms at rest. Vzz is the tensor's principal value of largest size. A coupling is the size of eQVzz/h, for the isotope's tabulated quadrupole moment Q (Stone, IAEA, INDC(NDS)-0833, 2021). A site's number counts its element's sites in the structure's order.", "The gradients are those of the magnetic state, whose order, uneven filling of the orbitals or slight distortion can give a site a gradient or an asymmetry that the structure's symmetry forbids. Where it makes a site's atoms differ, the largest is given. An NQR line leaves out the hyperfine field of that order, which would split it.", "Our tests had no ²H, and no ¹⁴N in a molecule. Where water or a CH₃, NH₃ or NH₄ group turns, a measured coupling is an average, and can be far smaller.", "The remaining notes are on the crystal's structure and ground state.", "r²SCAN binds monovalent Cu in oxides too weakly against divalent Cu and the metal, by about 0.1 eV for each Cu atom in our test against measurement. So it makes Cu₂O unstable against CuO and Cu, though the real one is stable.", "Without a U, the gap in r²SCAN+rVV10 of a compound with moments on an open d shell can be several times too narrow.", "r²SCAN+rVV10 can choose the wrong magnetic order, or give one to a crystal that really has none."], "caution": "Some of these results are doubtful; see the notes after them.", "structure": {"cell": {"a": 9.048, "b": 9.585, "c": 10.177, "alpha": 107.39, "beta": 91.42, "gamma": 116.31}, "sites": [["Sr", "2i", 0.0841, 0.3993, 0.1186], ["Cu", "2i", 0.3298, 0.1754, 0.8084], ["C", "2i", 0.0149, 0.7606, 0.1934], ["C", "2i", 0.086, 0.7819, 0.4426], ["C", "2i", 0.0923, 0.8588, 0.3448], ["C", "2i", 0.1493, 0.8263, 0.7034], ["C", "2i", 0.1532, 0.8831, 0.5811], ["C", "2i", 0.1643, 0.0302, 0.3874], ["C", "2i", 0.2291, 0.123, 0.5278], ["C", "2i", 0.2945, 0.3022, 0.5901], ["C", "2i", 0.2964, 0.3968, 0.5095], ["C", "2i", 0.3525, 0.5652, 0.5743], ["C", "2i", 0.3633, 0.6736, 0.4886], ["C", "2i", 0.3937, 0.5282, 0.7937], ["C", "2i", 0.4033, 0.6316, 0.7189], ["C", "2i", 0.441, 0.5993, 0.9509], ["O", "2i", 0.0018, 0.3835, 0.8554], ["O", "2i", 0.0299, 0.1716, 0.8765], ["O", "2i", 0.0719, 0.6767, 0.6864], ["O", "2i", 0.156, 0.1708, 0.1443], ["O", "2i", 0.225, 0.944, 0.8214], ["O", "2i", 0.2431, 0.7721, 0.9836], ["O", "2i", 0.3018, 0.6017, 0.3587], ["O", "2i", 0.352, 0.5281, 0.0242], ["O", "2i", 0.4206, 0.2648, 0.0027], ["O", "2i", 0.4355, 0.8265, 0.5516], ["O", "2i", 0.4327, 0.8541, 0.248], ["N", "2i", 0.2228, 0.0474, 0.6194], ["N", "2i", 0.3416, 0.3658, 0.7312], ["H", "2i", 0.029, 0.6484, 0.4135], ["H", "2i", 0.0819, 0.052, 0.1188], ["H", "2i", 0.1684, 0.0898, 0.3118], ["H", "2i", 0.2481, 0.1833, 0.0927], ["H", "2i", 0.2553, 0.3411, 0.3969], ["H", "2i", 0.2745, 0.8648, 0.9504], ["H", "2i", 0.3101, 0.8119, 0.0762], ["H", "2i", 0.3813, 0.7715, 0.2944], ["H", "2i", 0.4473, 0.7623, 0.7744], ["H", "2i", 0.4712, 0.9621, 0.3214]], "relaxed_in": "r²SCAN+rVV10", "starting_structure": "a measured one from the Crystallography Open Database"}, "values": {"sites": {"Sr": {"Vzz_1e21_V_per_m2": 3.2, "asymmetry": 0.99, "isotope": "87Sr", "quadrupole_coupling_size_MHz": 23.6, "highest_NQR_line_MHz": 3.59}, "Cu": {"Vzz_1e21_V_per_m2": -11.3, "asymmetry": 0.28, "Vzz_axis": "at 89° to its shortest bond (to N)", "isotope": "63Cu", "quadrupole_coupling_size_MHz": 60.4, "highest_NQR_line_MHz": 30.6}, "C1": {"Vzz_1e21_V_per_m2": 3.57, "asymmetry": 0.19}, "C2": {"Vzz_1e21_V_per_m2": 3.48, "asymmetry": 0.18}, "C3": {"Vzz_1e21_V_per_m2": 3.4, "asymmetry": 0.14}, "C4": {"Vzz_1e21_V_per_m2": 3.49, "asymmetry": 0.37}, "C5": {"Vzz_1e21_V_per_m2": -2.39, "asymmetry": 1.0}, "C6": {"Vzz_1e21_V_per_m2": 3.51, "asymmetry": 0.25}, "C7": {"Vzz_1e21_V_per_m2": 2.38, "asymmetry": 0.97}, "C8": {"Vzz_1e21_V_per_m2": -2.25, "asymmetry": 0.91}, "C9": {"Vzz_1e21_V_per_m2": 3.32, "asymmetry": 0.19}, "C10": {"Vzz_1e21_V_per_m2": 3.68, "asymmetry": 0.18}, "C11": {"Vzz_1e21_V_per_m2": 3.31, "asymmetry": 0.16}, "C12": {"Vzz_1e21_V_per_m2": 2.58, "asymmetry": 0.81}, "C13": {"Vzz_1e21_V_per_m2": 3.37, "asymmetry": 0.2}, "C14": {"Vzz_1e21_V_per_m2": 3.54, "asymmetry": 0.39}, "O1": {"Vzz_1e21_V_per_m2": -12.5, "asymmetry": 0.56, "isotope": "17O", "quadrupole_coupling_size_MHz": 7.72, "highest_NQR_line_MHz": 2.2}, "O2": {"Vzz_1e21_V_per_m2": -13.1, "asymmetry": 0.47, "isotope": "17O", "quadrupole_coupling_size_MHz": 8.08, "highest_NQR_line_MHz": 2.33}, "O3": {"Vzz_1e21_V_per_m2": -13.4, "asymmetry": 0.33, "isotope": "17O", "quadrupole_coupling_size_MHz": 8.27, "highest_NQR_line_MHz": 2.43}, "O4": {"Vzz_1e21_V_per_m2": -14.2, "asymmetry": 0.79, "isotope": "17O", "quadrupole_coupling_size_MHz": 8.82, "highest_NQR_line_MHz": 2.41}, "O5": {"Vzz_1e21_V_per_m2": 10.1, "asymmetry": 0.78, "isotope": "17O", "quadrupole_coupling_size_MHz": 6.24, "highest_NQR_line_MHz": 1.71}, "O6": {"Vzz_1e21_V_per_m2": -14.1, "asymmetry": 0.81, "isotope": "17O", "quadrupole_coupling_size_MHz": 8.7, "highest_NQR_line_MHz": 2.38}, "O7": {"Vzz_1e21_V_per_m2": -12.2, "asymmetry": 0.68, "isotope": "17O", "quadrupole_coupling_size_MHz": 7.58, "highest_NQR_line_MHz": 2.11}, "O8": {"Vzz_1e21_V_per_m2": -13.5, "asymmetry": 0.41, "isotope": "17O", "quadrupole_coupling_size_MHz": 8.38, "highest_NQR_line_MHz": 2.44}, "O9": {"Vzz_1e21_V_per_m2": 10.4, "asymmetry": 0.5, "isotope": "17O", "quadrupole_coupling_size_MHz": 6.45, "highest_NQR_line_MHz": 1.85}, "O10": {"Vzz_1e21_V_per_m2": -14.4, "asymmetry": 0.32, "isotope": "17O", "quadrupole_coupling_size_MHz": 8.89, "highest_NQR_line_MHz": 2.61}, "O11": {"Vzz_1e21_V_per_m2": -11.7, "asymmetry": 0.93, "isotope": "17O", "quadrupole_coupling_size_MHz": 7.22, "highest_NQR_line_MHz": 1.93}, "N1": {"Vzz_1e21_V_per_m2": -5.55, "asymmetry": 0.06, "isotope": "14N", "quadrupole_coupling_size_MHz": 2.74, "highest_NQR_line_MHz": 2.1}, "N2": {"Vzz_1e21_V_per_m2": -6.03, "asymmetry": 0.06, "isotope": "14N", "quadrupole_coupling_size_MHz": 2.98, "highest_NQR_line_MHz": 2.28}, "H1": {"Vzz_1e21_V_per_m2": 2.78, "asymmetry": 0.03, "isotope": "2H", "quadrupole_coupling_size_MHz": 0.192, "highest_NQR_line_MHz": 0.146}, "H2": {"Vzz_1e21_V_per_m2": 3.69, "asymmetry": 0.1, "isotope": "2H", "quadrupole_coupling_size_MHz": 0.255, "highest_NQR_line_MHz": 0.198}, "H3": {"Vzz_1e21_V_per_m2": 2.73, "asymmetry": 0.07, "isotope": "2H", "quadrupole_coupling_size_MHz": 0.188, "highest_NQR_line_MHz": 0.144}, "H4": {"Vzz_1e21_V_per_m2": 3.57, "asymmetry": 0.12, "isotope": "2H", "quadrupole_coupling_size_MHz": 0.247, "highest_NQR_line_MHz": 0.193}, "H5": {"Vzz_1e21_V_per_m2": 2.77, "asymmetry": 0.05, "isotope": "2H", "quadrupole_coupling_size_MHz": 0.191, "highest_NQR_line_MHz": 0.146}, "H6": {"Vzz_1e21_V_per_m2": 3.8, "asymmetry": 0.11, "isotope": "2H", "quadrupole_coupling_size_MHz": 0.262, "highest_NQR_line_MHz": 0.204}, "H7": {"Vzz_1e21_V_per_m2": 3.61, "asymmetry": 0.12, "isotope": "2H", "quadrupole_coupling_size_MHz": 0.249, "highest_NQR_line_MHz": 0.195}, "H8": {"Vzz_1e21_V_per_m2": 3.18, "asymmetry": 0.1, "isotope": "2H", "quadrupole_coupling_size_MHz": 0.22, "highest_NQR_line_MHz": 0.171}, "H9": {"Vzz_1e21_V_per_m2": 2.87, "asymmetry": 0.04, "isotope": "2H", "quadrupole_coupling_size_MHz": 0.198, "highest_NQR_line_MHz": 0.151}, "H10": {"Vzz_1e21_V_per_m2": 3.59, "asymmetry": 0.09, "isotope": "2H", "quadrupole_coupling_size_MHz": 0.248, "highest_NQR_line_MHz": 0.192}}}, "ground_state": {"method": "r²SCAN+rVV10", "program": "dft", "energy_above_hull_meV_per_atom": 158, "magnetic_order": "antiferromagnetic"}, "notes_on_the_results": {"notes": ["By Löwdin's projections, Cu's d orbitals hold 9.29 electrons, and dxy + dx²−y² − (dxz + dyz)/2 − dz² is −0.56, with z along the axis of Vzz. These counts move charge from anions to cations, so they compare only between sites with like neighbours, and to about 0.03 electron. A positive imbalance makes Vzz more positive, but uneven p orbitals, which aren't counted, often outweigh it.", "Where the asymmetry is near 1, Vzz's sign and axis say little."]}, "run_times": {"this_property": ["r²SCAN+rVV10 single point with electric field gradients (78 atoms, 60 k-points, spin-polarised): 5.7 min on 16 vCPUs (AMD EPYC).", "r²SCAN+rVV10 single point (78 atoms, 60 k-points, spin-polarised): 6.7 min on 16 vCPUs (AMD EPYC).", "Together these used 3.3 vCPU-hours."]}}